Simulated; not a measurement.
{"formula": "CeMo2SbO9", "space_group": "C2/c", "property": "Mössbauer parameters", "of": {"nucleus": "121Sb"}, "method": {"name": "r²SCAN", "program": "dft", "known_error": "In our tests its isomer shifts missed 16 measured ones by 0.5 mm/s on average, and its quadrupole couplings missed 83 measured ones of various elements, three of them Sb's, by 10% in the median."}, "notes": ["The parameters are for atoms at rest. Velocities are for the γ ray of 37.13 keV. They are calculated without the U, on the structure and in the magnetic order that r²SCAN+U gave. The coupling is eQVzz, for the ground level's tabulated quadrupole moment Q of −543 mb (Stone, IAEA, INDC(NDS)-0833, 2021).", "The hyperfine field rests on the calculated magnetic order, leaves out its orbital and dipolar parts, and isn't given as a value. At Sb in Pd₂MnSb it was 15% too large (Phys. Rev. C 13, OSTI 7362589).", "The isomer shift is against InSb, from the density at the nucleus by a straight line that is fitted to the measured shifts of 16 sites. In our tests that line put InSb itself at +0.47 mm/s, and not at zero. How well it ranks similar crystals hasn't been tested.", "Spin–orbit coupling is left out, which can move the gradients at and beside Ce and Sb. In our tests it moved some heavy elements' by next to nothing, and Bi's in Bi₂Se₃ by over half.", "The gradients are those of the magnetic state, whose order, uneven filling of the orbitals or slight distortion can give a site a gradient or an asymmetry that the structure's symmetry forbids.", "The remaining notes are on the crystal's structure and ground state.", "In our tests on UO₂, CeO₂ and CeF₃, the gap in r²SCAN+U was about 1 to 3 eV too narrow (against the measured gaps in Chen and Kaltsoyannis, J. Phys. Chem. C 126, 11426, 2022; Lukens et al., Chemical Science, 2023; and Itoh et al., Journal of Luminescence, 2009).", "r²SCAN+U can choose the wrong magnetic order, or give one to a crystal that really has none."], "caution": "The crystal's structure or ground state is in some doubt; see the notes after the results.", "structure": {"cell": {"a": 13.158, "b": 14.568, "c": 10.949, "beta": 123.57}, "sites": [["Ce", "4e", 0, 0.124, 0.25], ["Ce", "4e", 0, 0.6754, 0.25], ["Mo", "8f", 0.1543, 0.1058, 0.0284], ["Mo", "8f", 0.2488, 0.186, 0.6984], ["Sb", "8f", 0.134, 0.4864, 0.5369], ["O", "8f", 0.0178, 0.443, 0.5986], ["O", "8f", 0.0773, 0.0181, 0.9027], ["O", "8f", 0.0848, 0.2107, 0.9424], ["O", "8f", 0.1224, 0.2634, 0.2796], ["O", "8f", 0.1438, 0.0874, 0.1808], ["O", "8f", 0.1431, 0.1609, 0.5137], ["O", "8f", 0.1831, 0.2637, 0.7582], ["O", "8f", 0.1918, 0.4076, 0.9292], ["O", "8f", 0.2049, 0.4209, 0.1971]], "relaxed_in": "r²SCAN+U (U = 1 eV on Ce and 2.7 eV on Mo)", "starting_structure": "a calculated one from the Materials Project"}, "values": {"sites": {"Sb": {"isomer_shift_mm_per_s": -3.81, "quadrupole_coupling_mm_per_s": 17.51, "Vzz_1e21_V_per_m2": -39.9, "asymmetry": 0.06, "Vzz_axis": "at 38° to its shortest bond (to O)", "contact_hyperfine_field_T": null}}}, "ground_state": {"method": "r²SCAN+U", "program": "dft", "energy_above_hull_meV_per_atom": 11, "magnetic_order": "ferromagnetic", "kind_of_order_is_decided_in_this_method": false}, "notes_on_the_results": {"notes": ["At Sb the calculation gives a contact hyperfine field of +0.3 T, counted as positive along the crystal's net spin moment.", "By Löwdin's projections, Sb's valence shell holds 1.68 s and 1.82 p electrons, of which the p orbital along the axis of Vzz holds 0.84 electrons, and the two across it 0.49 each on average. These counts move charge from anions to cations, so they compare only between sites with like neighbours, and to about 0.03 electron. In our tests such counts followed large changes of a gradient, but not always those of about 10%. In a few test crystals an s electron was worth about −19 mm/s of shift, and a p electron +1.", "The remaining notes are on the crystal's structure and ground state.", "The magnetic order is undecided, since the lowest states are too close to rank with confidence.", "The electrons with a U may settle in several states, and this is the lowest that a search found in this cell."]}, "run_times": {"this_property": ["r²SCAN single point, 3 runs (52 atoms, spin-polarised): from 2.5 min (12 k-points) to 9.6 min (48 k-points) on 16 vCPUs (AMD EPYC), summing to 20 min.", "r²SCAN single point with electric field gradients (52 atoms, 48 k-points, spin-polarised): 5.4 min on 16 vCPUs (AMD EPYC).", "Together these used 6.9 vCPU-hours."]}}